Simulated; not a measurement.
{"formula": "ScInF6", "space_group": "R-3", "property": "Seebeck coefficient against doping and temperature", "of": {"carriers": "holes"}, "method": {"name": "Boltzmann equation at a constant relaxation time, on HSE06's bands with spin–orbit coupling, as our own script fitted them to its levels and r²SCAN's", "program": "The DFT code and BoltzTraP2 26.3.1", "known_error": "In our only tests with gaps over 1 eV in r²SCAN, on three oxides and TiCoSb, whose gaps reach 2.2 eV, it fell short of all 14 measured coefficients, typically by a third."}, "notes": ["BoltzTraP2 interpolated the bands from 91 k-points that symmetry leaves distinct, and misses further points near the edges by about 1 meV.", "Each mass is that of one parabolic band with as many holes and the same conductivity or Seebeck coefficient.", "The values without an axis are for grains of all orientations side by side.", "While one sign of carrier conducts, the coefficient depends on how the relaxation time changes with energy, and not on its length. The second set of values has scattering in proportion to the density of states, which in doped crystals missed measurements by more, nearly always falling short, and sometimes had the wrong sign.", "Doping only moves the Fermi level in the static crystal's bands, which is crude at 10²¹ per cm³. Phonon drag and polarons are left out, and whether the crystal can be so doped or so heated isn't calculated.", "The remaining notes are on the crystal's structure and ground state.", "The gap of a halide in r²SCAN is typically 25 to 35% too narrow, by our tests."], "caution": "Some of these results are doubtful; see the notes after them.", "values": {"net_doping_per_cm3": [1e+18, 1e+19, 1e+20, 1e+21], "seebeck_coefficient_microvolt_per_K": {"300 K": [839, 640, 442, 246], "600 K": [889, 691, 493, 294], "900 K": [931, 733, 534, 336]}, "seebeck_coefficient_with_scattering_by_density_of_states_microvolt_per_K": {"300 K": [780, 581, 384, 197], "600 K": [857, 659, 461, 264], "900 K": [907, 709, 511, 313]}, "seebeck_coefficient_by_axis_microvolt_per_K": {"a": {"300 K": [853, 655, 457, 258], "600 K": [894, 696, 498, 299], "900 K": [932, 734, 536, 338]}, "c": {"300 K": [821, 623, 425, 230], "600 K": [882, 684, 485, 287], "900 K": [928, 730, 532, 334]}}, "conductivity_over_relaxation_time_1e18_per_ohm_m_s": {"300 K": [0.0028, 0.028, 0.28, 2.8], "600 K": [0.0019, 0.019, 0.19, 1.9], "900 K": [0.0014, 0.014, 0.14, 1.3]}, "conductivity_over_relaxation_time_by_axis_1e18_per_ohm_m_s": {"a": {"300 K": [0.0024, 0.024, 0.24, 2.4], "600 K": [0.0017, 0.017, 0.17, 1.7], "900 K": [0.0013, 0.013, 0.13, 1.2]}, "c": {"300 K": [0.0038, 0.038, 0.38, 3.6], "600 K": [0.0023, 0.023, 0.23, 2.3], "900 K": [0.0016, 0.016, 0.16, 1.6]}}, "fermi_level_below_the_valence_band_top_eV": {"300 K": [-0.19, -0.13, -0.07, 0.0], "600 K": [-0.44, -0.32, -0.2, -0.07], "900 K": [-0.7, -0.53, -0.35, -0.17]}, "conductivity_mass_in_electron_masses": {"300 K": [9.9, 9.9, 9.9, 10], "600 K": [15, 15, 15, 15], "900 K": [20, 20, 20, 21]}, "seebeck_mass_in_electron_masses": {"300 K": [14, 15, 14, 14], "600 K": [11, 11, 11, 10], "900 K": [9.9, 9.9, 9.9, 9.8]}, "highest_power_factor_over_relaxation_time_1e10_W_per_m_K2_s": {"300 K": 17, "600 K": 16, "900 K": 15}, "doping_at_that_power_factor_per_cm3": {"300 K": 1e+21, "600 K": 1e+21, "900 K": 1e+21}, "seebeck_coefficient_at_that_power_factor_microvolt_per_K": {"300 K": 246, "600 K": 294, "900 K": 336}, "gap_of_these_bands_eV": 8.36}, "structure": {"cell": {"a": 5.452, "c": 14.249}, "sites": [["Sc", "3a", 0, 0, 0], ["In", "3b", 0, 0, 0.5], ["F", "18f", 0.0052, 0.4027, 0.7487]], "relaxed_in": "r²SCAN", "starting_structure": "a calculated one, made by putting other elements into a structure from the Materials Project or the Crystallography Open Database and relaxing it with the learned potential PET-OMat"}, "ground_state": {"method": "r²SCAN", "program": "dft", "energy_above_hull_meV_per_atom": 1, "magnetic_order": "none"}, "notes_on_the_results": {"notes": ["The holes are so heavy that they may hop rather than move in bands, which the calculation assumes.", "The bands are r²SCAN's, corrected by a fit to HSE06's own levels at 53 k-points. Near the edges the fit misses a point that is left out of it by about 4 meV, on average.", "The bands have a gap of 8.36 eV, against a gap of 6.90 eV in r²SCAN with spin–orbit coupling.", "Within 0.3 eV of their top, the valence bands have maxima at Γ (one valley), at Γ (one valley, 0.02 eV lower), at a point near k = (0.12, 0.04, 1.01) (2 valleys, 0.20 eV lower), at the zone-boundary point k = (0.5, 0, 0.5) (3 valleys, 0.21 eV lower) and further off at other points. Here k is in the reciprocal axes of the conventional cell. Valleys with a barrier of under 15 meV between them count as one.", "The highest power factor is sought among the dopings of 10¹⁷ to 10²¹ per cm³ that give the coefficient the carriers' own sign, and leave the Fermi level within 0.5 eV of the gap. At 300, 600 and 900 K it is still rising at one of those limits."]}, "run_times": {"this_property": ["r²SCAN+SOC single point with band energies, 2 runs (8 atoms, 98 k-points): 9 s (bands at 52 k-points) and 10 s (bands at 60 k-points) on 16 vCPUs (AMD EPYC).", "r²SCAN+SOC single point with band energies, 2 runs (8 atoms, 98 k-points): 10 s (bands at 10 k-points) and 15 s (bands at 3 k-points) on 4 vCPUs (Intel Xeon).", "Gaussian-process model of a hybrid's correction to the bands, 3 runs: 1 to 2 s each on 4 vCPUs (AMD EPYC), summing to 5 s.", "HSE06+SOC single point with band energies, 2 runs (8 atoms, 50 k-points, light settings): 49 s (bands at 19 k-points) and 54 s (bands at 24 k-points) on 16 vCPUs (AMD EPYC).", "BoltzTraP2, band interpolation and Boltzmann transport (8 atoms, 12 bands, 91 irreducible k-points): 12 s on 4 vCPUs (AMD EPYC).", "BoltzTraP2, band interpolation and search for valleys (8 atoms, 12 bands, 91 irreducible k-points): 4 s on 4 vCPUs (AMD EPYC).", "Together these used 36 vCPU-minutes."]}}